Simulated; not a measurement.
{"formula": "Mg5Ga", "space_group": "Cmmm", "property": "optical response and colour of a metal", "method": {"name": "r²SCAN", "program": "dft", "known_error": "In our tests on 21 metals, its reflectance near 633 nm missed the measured one by 4 percentage points in the median, but by 19 to 28 in copper, TiN and AuAl₂, and in an earlier test by 38 in VN."}, "notes": ["The spectrum is that of independent particles, without local fields or spin–orbit coupling. The free electrons' damping isn't calculated, but taken as 0.1 eV. The transitions between bands are smeared by 0.1 eV, and their lifetimes, which would smooth peaks and dips, are left out.", "A reflectance is a flat surface's at normal incidence, and the colour is that of its mirror reflection in daylight. They and ε are means over polarisations. The film is free-standing and has that mean ε, and the sunlight is AM1.5G. The sphere is far smaller than the wavelength, and a value for a range is a mean over photon energy.", "The lowest plasmon is taken as the first energy at which ε₁ rises through zero with an ε₂ under 2, or under 5 if that zero is sharp. The strongest peak of energy loss can lie far higher. Over 8 eV ε₁ often grazes zero, so the plasmon can be many eV wide, and another zero could have counted. Its energy hasn't been tested against measurement."], "structure": {"cell": {"a": 4.394, "b": 13.042, "c": 4.389}, "sites": [["Mg", "2a", 0, 0, 0], ["Mg", "4i", 0, 0.3378, 0], ["Mg", "4j", 0, 0.1597, 0.5], ["Ga", "2c", 0.5, 0, 0.5]], "relaxed_in": "r²SCAN", "starting_structure": "a calculated one from the Alexandria database"}, "values": {"unscreened_plasma_energy_of_free_electrons_eV": 7.47, "least_unscreened_plasma_energy_over_polarisations_eV": 7.4, "polarisation_of_plasmon_and_onset": "none, as they are those of the mean ε", "lowest_plasmon_eV": 11.75, "interband_onset_eV": null, "reflectance_percent": {"450 nm": 86, "550 nm": 85, "633 nm": 86, "650 nm": 86}, "permittivity_at_633_nm": {"ε1": -32, "ε2": 16}, "interband_ε2": {"0.5 eV": 74, "0.75 eV": 70, "1 eV": 68, "1.25 eV": 53, "1.5 eV": 36, "2 eV": 14, "3 eV": 4.8, "5 eV": 0.86}, "plasmonic_quality_−ε1/ε2_at_633_nm": 2.1, "colour_CIELAB": {"L*": 94, "a*": 1, "b*": 0, "C*": 1}, "sunlight_absorbed_by_an_opaque_piece_percent": 14, "daylight_through_a_10_nm_film_percent": 19, "width_of_hyperbolic_range_eV": 0.0, "absorption_of_a_small_sphere_in_water_um2_per_um3": {"400 to 700 nm": 6.1, "700 to 1350 nm": 1.5}, "mean_interband_ε2_from_800_to_2500_nm": 61}, "ground_state": {"method": "r²SCAN", "program": "dft", "energy_above_hull_meV_per_atom": 41, "magnetic_order": "none"}, "notes_on_the_results": {"notes": ["The free electrons' plasma energy is 7.47 eV (7.4 along a, 7.6 along b and 7.4 along c). With the transitions between bands, the lowest plasmon lies at 11.75 eV, where the mean ε₁ rises through zero and ε₂, with the free electrons' part, is 0.07.", "The mean ε₂ of the transitions between bands is already over 1 at 0.3 eV, the lowest energy that is looked at, so no onset is given. But it falls under 1 higher up. Counting only energies below 5 eV, it stays there longest from 4.80 eV, and that stretch lasts up to 20 eV, as far as is looked. A clear window, in which it stays under 1 just above the plasmon, is looked for only where the plasmon lies under 5 eV.", "The absorption of a small sphere of it in water has no strong, clear peak between 0.5 and 5 eV, but rises to 178 μm² per μm³ by 5 eV. The sphere's plasmon needs ε₁ near −3.5 and a small ε₂."]}, "run_times": {"this_property": ["r²SCAN single point with independent-particle optics (6 atoms, 480 k-points, 240-point k-mesh for the optics, 72 bands, k·p interpolation between the k-points): 74 s on 4 vCPUs (Intel Xeon)."]}}